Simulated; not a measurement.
{"title": "GeH₄(g) → GeH₃* + H*, at an atom of a step's edge and the lower terrace's nearest (bare C and bare Si) on otherwise H-covered 4H-SiC(0001) with bilayer steps", "sort": "dissociative adsorption", "process": "epitaxy on 4H-SiC from the vapour, or its doping, pretreatment or contamination", "equation": "GeH₄(g) → GeH₃* + H*", "surface": "H-covered 4H-SiC(0001) with bilayer steps: the face that ends in Si, with a strip of the top bilayer, four zigzag chains wide, that runs along ⟨11-20⟩ and repeats every eight. The slab is two atomic layers thinner between the strips. The site is at the edge that ends in atoms with one dangling bond each. At the other edge, a top atom of Si is bonded to the lower terrace, and one of C bears two H. The terraces are far narrower than an off-axis wafer's, and only one of the polytype's two sorts of bilayer is on top. Each dangling bond bears H, except at the reacting site. The site is an atom of a step's edge and the lower terrace's nearest (C and Si), which are bare. What it costs to uncover a site isn't counted. In the equation, * marks a group on the surface.", "molecules": ["germane"], "series": [{"series": "dissociative adsorption, as the reaction changes (crystal: 4H-SiC; face: (0001) with bilayer steps; cover of the other sites: H; at an atom of a step's edge and the lower terrace's nearest (bare C and bare Si))", "what_changes": "the reaction", "here": "GeH₄(g) → GeH₃* + H*"}, {"series": "dissociative adsorption, as the site changes (reaction: GeH₄(g) → GeH₃* + H*; crystal: 4H-SiC; face: (0001) with bilayer steps; cover of the other sites: H)", "what_changes": "the site", "here": "at an atom of a step's edge and the lower terrace's nearest (bare C and bare Si)"}, {"series": "dissociative adsorption, as the face changes (reaction: GeH₄(g) → GeH₃* + H*; crystal: 4H-SiC; cover of the other sites: H; site: an atom of a step's edge and the lower terrace's nearest)", "what_changes": "the face", "here": "(0001) with bilayer steps, at an atom of a step's edge and the lower terrace's nearest (bare C and bare Si)"}], "method": {"slab": "The slab has 6 atomic layers, and was built at the bulk's r²SCAN+rVV10 lattice constants. Its lowest two layers are held, as is the underside's ending of H. The top's reconstruction and cover were chosen, and weren't tested against others. For this record DFT relaxed all but the 96 held atoms of the slab's 222 (Si₈₀C₈₀H₆₂), in a periodic cell of 12.30 by 21.30 Å at 90° (2.62 nm²) that is 22.5 Å high.", "dft": "Plane-wave PAW DFT in our DFT code, with a cutoff of 510 eV (around which the plane waves fade out), the single k-point (0.25, 0.25), Gaussian smearing of 0.02 eV and a dipole correction. Each gas is one molecule in a box, at the same cutoff. Structures were converged on r²SCAN+rVV10's own forces, to 0.03 eV/Å unless a doubt says otherwise, by our optimiser, in which a learned potential only chooses the next point. Each energy is then a single point with a search for lower electronic states, magnetic ones included. The values in HSE06-D3(BJ), rev-vdW-DF2 and RPBE are such single points on r²SCAN+rVV10's structures, and not those methods' own minima or saddles. RPBE has no dispersion term, so can put a state that dispersion binds, as it does a large adsorbed molecule, far too high.", "search": "Paths were searched with the potential PET-MAD (PET-MAD-S 1.6, learned from r²SCAN without spin), with D3(BJ) added. From 2 choices of reacting atoms it relaxed 80 poses with the bonds half made, tried to climb from 2 of them to saddles, and drove the bonds from 10 other starts, and found 10 paths, repeats included. The choices were of these sorts: GeH₃ goes to the C atom and H to the Si atom; GeH₃ goes to the Si atom and H to the C atom. DFT puts this surface lowest with opposed spins on its two bare atoms, but the potential knows no spin and searched on the closed shell's structure, so a radical's route could have been missed. 2 of the lowest paths were then tried in DFT. The record gives one that runs downhill from the gas if there is one, and otherwise the lowest, preferring those without side reactions. Each saddle has a negative curvature in DFT, and was followed down on both sides. A lower path, or another reaction altogether, may exist. Any barrier between the gas and the path's start wasn't searched for in DFT.", "zero_point_terms": "They are harmonic, from the vibrations of 15 atoms at and around the reacting bonds, with all the others held. Each is for r²SCAN+rVV10's own states, and needn't suit a method whose value is between others."}, "known_errors": ["This sort of step missed our check against measurements. Against 3 measured activation energies of hydrides' and HCl's sticking on Si(001) and Ge(001), with zero-point terms added and the lowest of our mechanisms for each, r²SCAN+rVV10 was off by 0.33 eV on average (98% of their mean size), and too low in each. On the same structures the error was 0.26 eV (77%) in HSE06-D3(BJ), 0.21 eV (62%) in rev-vdW-DF2, 0.19 eV (57%) in RPBE. An apparent activation energy of sticking is only a rough measure of the saddle's energy from the gas.", "In 94 random steps of this kind, a second search with two to four times the tries found a path more than 0.1 eV lower, or one with no barrier, in 6, where barriers averaged 1.0 eV. Six slower ones hadn't ended, and neither search can find a mechanism that wasn't among its routes.", "On our structures, mostly of non-metals, VASP's single points repeated 133 of r²SCAN+rVV10's barriers to 0.008 eV on average (1% of their mean size), and 159 reaction energies to 0.012 eV (1%). A finer k-mesh moved such values by under 0.01 eV on average (under 1%), and by 0.17 eV at most.", "Energies are electronic ones, extrapolated to no smearing, with no zero-point, thermal or entropy terms and no spin–orbit coupling. They hold for this slab and coverage, and the slab's size wasn't varied for this case."], "doubts": ["Some of these results are doubtful; see the notes after them."], "reacting_bonds": {"site_and_mechanism": "GeH₃ goes to the C atom and H to the Si atom", "bonds_to_form": ["Ge223–C30", "H224–Si50"], "bonds_to_break": ["Ge223–H224"]}, "outcome": "One saddle was found on the path.", "values": [{"quantity": "barrier", "definition": "The energy of the saddle less that of the path's start.", "eV": {"r²SCAN+rVV10": 0.11, "HSE06-D3(BJ)": 0.07, "rev-vdW-DF2": 0.08, "RPBE": 0.28}, "agreement": "The slab's 3 methods with dispersion span 0.04 eV, or 36% of r²SCAN+rVV10's value.", "zero_point_term_to_add_eV": {"r²SCAN+rVV10": -0.03}}, {"quantity": "saddle's energy from the gas", "definition": "The energy of the saddle less that of the reactants apart. It's negative where the saddle lies below the gas's level.", "eV": {"r²SCAN+rVV10": -0.11, "HSE06-D3(BJ)": -0.27, "rev-vdW-DF2": -0.14, "RPBE": 0.42}, "agreement": "The slab's 3 methods with dispersion agree on the sign, and span 0.16 eV, or 145% of r²SCAN+rVV10's value. RPBE, without dispersion, has the opposite sign to r²SCAN+rVV10.", "zero_point_term_to_add_eV": {"r²SCAN+rVV10": -0.02}}, {"quantity": "reverse barrier", "definition": "The energy of the saddle less that of the path's end.", "eV": {"r²SCAN+rVV10": 2.97, "HSE06-D3(BJ)": 3.22, "rev-vdW-DF2": 2.92, "RPBE": 2.7}, "agreement": "The slab's 3 methods with dispersion span 0.30 eV, or 10% of r²SCAN+rVV10's value.", "zero_point_term_to_add_eV": {"r²SCAN+rVV10": -0.15}}, {"quantity": "largest rise", "definition": "Each method's own largest rise from one state to a later one, between the reactants and the products, among the states that it calculated. In r²SCAN+rVV10 it's from the path's start to the saddle.", "eV": {"r²SCAN+rVV10": 0.11, "HSE06-D3(BJ)": 0.07, "rev-vdW-DF2": 0.08, "RPBE": 0.42}, "agreement": "The slab's 3 methods with dispersion span 0.04 eV, or 36% of r²SCAN+rVV10's value.", "zero_point_term_to_add_eV": {"r²SCAN+rVV10": -0.03}}, {"quantity": "adsorption energy", "definition": "The energy of the path's start less that of the reactants apart. It's negative where the gas binds, before it reacts. Only places near the reacting sites were searched.", "eV": {"r²SCAN+rVV10": -0.22, "HSE06-D3(BJ)": -0.34, "rev-vdW-DF2": -0.23, "RPBE": 0.14}, "agreement": "The slab's 3 methods with dispersion agree on the sign, and span 0.12 eV, or 55% of r²SCAN+rVV10's value. RPBE, without dispersion, has the opposite sign to r²SCAN+rVV10.", "zero_point_term_to_add_eV": {"r²SCAN+rVV10": 0.01}}, {"quantity": "reaction energy", "definition": "The energy of the path's end less that of the reactants apart. It's negative where the step releases energy. The product is the minimum in which this path ends, and may not be the lowest.", "eV": {"r²SCAN+rVV10": -3.08, "HSE06-D3(BJ)": -3.49, "rev-vdW-DF2": -3.06, "RPBE": -2.28}, "agreement": "The slab's 3 methods with dispersion agree on the sign, and span 0.43 eV, or 14% of r²SCAN+rVV10's value. RPBE, without dispersion, has the same sign as r²SCAN+rVV10.", "zero_point_term_to_add_eV": {"r²SCAN+rVV10": 0.13}}, {"quantity": "reaction energy to the lowest product found", "definition": "The same equation's energy, to the lowest product of a separate search over sites and conformers, which a learned potential proposed and DFT relaxed. No path to that product was calculated. This case's series take this value. Its route or site, before it relaxed: GeH₃ goes to the Si atom and H to the C atom. In it C30 is bonded to H224, Si15, Si46 and Si14; Si50 is bonded to C85, C86, C82 and Ge223; Ge223 is bonded to H225, H227, H226 and Si50; H224 is bonded to C30.", "eV": {"r²SCAN+rVV10": -3.38, "HSE06-D3(BJ)": -3.83, "rev-vdW-DF2": -3.36, "RPBE": -2.57}, "agreement": "The slab's 3 methods with dispersion agree on the sign, and span 0.47 eV, or 14% of r²SCAN+rVV10's value. RPBE, without dispersion, has the same sign as r²SCAN+rVV10."}], "rate_constants": {"about": "log₁₀ of rates in s⁻¹ over one saddle at one site, by harmonic transition-state theory. Each takes its method's energies, and r²SCAN+rVV10's quantum vibrations of the atoms that the zero-point terms cover, with those under 50 cm⁻¹ raised to that. The spread is that of the methods with dispersion. It isn't the whole error, since tunnelling, other paths, anharmonic motion and the other atoms' entropy are left out. None is given where a barrier is too low for the theory, or from a molecule that the method binds by under 3kT. They haven't been checked against measurements, and aren't rates of growth or etching.", "tables": [{"of": "From the gas over the saddle. It's for a free site and an ideal gas at 1 Torr, and holds while adsorbed molecules mostly desorb again. None is given where they would mostly fill the site.", "rates": [{"celsius": 1100, "log10_per_second": {"r²SCAN+rVV10": 3.8, "HSE06-D3(BJ)": 4.4, "rev-vdW-DF2": 4.0, "RPBE": 1.9}, "spread_in_decades": 0.6}, {"celsius": 1350, "log10_per_second": {"r²SCAN+rVV10": 3.9, "HSE06-D3(BJ)": 4.4, "rev-vdW-DF2": 4.0, "RPBE": 2.3}, "spread_in_decades": 0.5}, {"celsius": 1600, "log10_per_second": {"r²SCAN+rVV10": 4.0, "HSE06-D3(BJ)": 4.4, "rev-vdW-DF2": 4.1, "RPBE": 2.5}, "spread_in_decades": 0.4}]}, {"of": "Backwards from the path's end over the saddle.", "rates": [{"celsius": 1100, "log10_per_second": {"r²SCAN+rVV10": 3.8, "HSE06-D3(BJ)": 2.9, "rev-vdW-DF2": 4.0, "RPBE": 4.8}, "spread_in_decades": 1.1}, {"celsius": 1350, "log10_per_second": {"r²SCAN+rVV10": 5.5, "HSE06-D3(BJ)": 4.7, "rev-vdW-DF2": 5.6, "RPBE": 6.3}, "spread_in_decades": 0.9}, {"celsius": 1600, "log10_per_second": {"r²SCAN+rVV10": 6.7, "HSE06-D3(BJ)": 6.0, "rev-vdW-DF2": 6.8, "RPBE": 7.4}, "spread_in_decades": 0.8}]}]}, "notes": ["In the potential, 5 of the 10 paths that were found reached the product with no saddle."], "states": {"about": "All of these are r²SCAN+rVV10's, unless a key names another method. An atom's number is its place in the cell, and a bonded neighbour is any atom within about 1.3 times the sum of the covalent radii, which at a saddle can be a mere contact. Energies count from the surface before the step, with any arriving gas far away. An imaginary wavenumber is from DFT's curvature along a direction that the optimiser's model gave, so its size is a lower limit. Stiff vibrations are the harmonic ones above 1300 cm⁻¹, of the atoms around the reacting bonds alone. Bader's charges are left out where their basins were doubtful, and on a slab with covalent bonds between like atoms, where their signs can mislead. Löwdin's are on another scale, and are too positive by the electrons that their orbitals miss, as their mean shows. Atoms' moments are Hirshfeld's. A slab's gap and edges are those of the whole thin slab at its k-points, surface states and underside included, so they aren't the material's own. Those points omit Γ, so they can overstate even the slab's gap, and serve only to compare states. Where a molecule has no bound empty level, its LUMO is a state of its box. The dipole is the whole cell's, and is positive where its positive end is on top.", "in_order": [{"state": "the surface before the step", "is": "a minimum", "stiff_vibrations_per_cm": [2176, 2184], "bonded_neighbours_Å": {"C30": "Si46 1.84, Si14 1.84, Si15 1.85", "Si50": "C82 1.88, C86 1.88, C85 1.88"}, "loewdin_charges_e": {"C30": -0.8, "Si50": 0.83, "mean of all atoms": 0.04}, "moments_muB": {"cell": 0.0, "C30": 0.57, "Si50": -0.55}, "gap_eV": {"r²SCAN+rVV10": 1.09, "HSE06-D3(BJ)": 1.58}, "band_edges_from_the_vacuum_eV": {"r²SCAN+rVV10": {"highest_filled": -5.36, "lowest_empty": -4.27}, "HSE06-D3(BJ)": {"highest_filled": -5.56, "lowest_empty": -3.98}}, "dipole_e_Å": -2.43}, {"state": "the arriving gas", "is": "a molecule of GeH₄", "lengths_Å": {"Ge223–H224": 1.52}, "stiff_vibrations_per_cm": [2165, 2175, 2176, 2176], "bonded_neighbours_Å": {"Ge223": "H224 1.52, H227 1.52, H226 1.52, H225 1.52", "H224": "Ge223 1.52"}, "loewdin_charges_e": {"Ge223": 0.39, "H224": -0.04, "mean of all atoms": 0.04}, "homo_lumo_gap_eV": {"r²SCAN+rVV10": 8.5, "HSE06-D3(BJ)": 8.66}}, {"state": "the path's start", "is": "a minimum", "energy_eV": -0.22, "lengths_Å": {"Ge223–C30": 3.78, "H224–Si50": 3.26, "Ge223–H224": 1.52}, "stiff_vibrations_per_cm": [2143, 2157, 2161, 2164, 2178, 2187], "bonded_neighbours_Å": {"C30": "Si46 1.84, Si14 1.84, Si15 1.85", "Si50": "C82 1.88, C86 1.88, C85 1.89", "Ge223": "H225 1.52, H226 1.52, H224 1.52, H227 1.52", "H224": "Ge223 1.52"}, "loewdin_charges_e": {"C30": -0.8, "Si50": 0.84, "Ge223": 0.37, "H224": -0.06, "mean of all atoms": 0.04}, "moments_muB": {"cell": 0.0, "C30": 0.56, "Si50": -0.53}, "gap_eV": {"r²SCAN+rVV10": 0.98, "HSE06-D3(BJ)": 1.48}, "dipole_e_Å": -2.41}, {"state": "the saddle", "is": "a saddle", "energy_eV": -0.11, "lengths_Å": {"Ge223–C30": 3.3, "H224–Si50": 2.24, "Ge223–H224": 1.59}, "angles_deg": {"H224–Ge223–C30": 60, "Ge223–H224–Si50": 172}, "imaginary_wavenumber_per_cm": 108, "stiff_vibrations_per_cm": [1456, 2127, 2144, 2152, 2176, 2184], "bonded_neighbours_Å": {"C30": "Si15 1.84, Si14 1.84, Si46 1.85", "Si50": "C85 1.88, C86 1.88, C82 1.88", "Ge223": "H227 1.52, H226 1.52, H225 1.53, H224 1.59", "H224": "Ge223 1.59"}, "loewdin_charges_e": {"C30": -0.8, "Si50": 0.85, "Ge223": 0.34, "H224": -0.08, "mean of all atoms": 0.04}, "moments_muB": {"cell": 0.0, "C30": 0.56, "Si50": -0.45}, "gap_eV": {"r²SCAN+rVV10": 0.53, "HSE06-D3(BJ)": 0.99}, "dipole_e_Å": -2.4}, {"state": "the path's end", "is": "a minimum", "energy_eV": -3.08, "lengths_Å": {"Ge223–C30": 2.01, "H224–Si50": 1.48, "Ge223–H224": 2.74}, "stiff_vibrations_per_cm": [2116, 2124, 2176, 2184, 2205, 2239], "bonded_neighbours_Å": {"C30": "Si14 1.89, Si15 1.89, Si46 1.91, Ge223 2.01", "Si50": "H224 1.48, C85 1.87, C82 1.88, C86 1.89", "Ge223": "H225 1.51, H227 1.53, H226 1.53, C30 2.01", "H224": "Si50 1.48"}, "loewdin_charges_e": {"C30": -0.95, "Si50": 0.97, "Ge223": 0.5, "H224": -0.12, "mean of all atoms": 0.04}, "gap_eV": {"r²SCAN+rVV10": 3.36, "HSE06-D3(BJ)": 3.98}, "dipole_e_Å": -2.39}]}, "structures": {"about": "Positions in Å of the reacting groups and the atoms that hold them, with the vacuum along +z. The slab is periodic in its plane, so two bonded atoms may be printed a cell apart. The minima and saddles are r²SCAN+rVV10's.", "the path's start": "Si14 3.06 8.79 12.76; Si15 6.15 8.79 12.76; C30 4.60 9.52 12.07; Si46 4.61 9.75 10.24; Si50 3.08 12.41 10.19; C82 3.07 10.63 9.60; C85 1.54 13.32 9.60; C86 4.62 13.32 9.60; Ge223 4.45 12.37 14.54; H224 3.88 13.04 13.29; H225 4.62 13.41 15.65; H226 3.49 11.28 15.01; H227 5.80 11.75 14.22", "the saddle": "Si14 3.06 8.77 12.76; Si15 6.16 8.78 12.76; C30 4.61 9.50 12.07; Si46 4.61 9.75 10.24; Si50 3.07 12.43 10.20; C82 3.07 10.64 9.61; C85 1.53 13.33 9.59; C86 4.62 13.32 9.60; Ge223 4.09 12.21 13.87; H224 3.64 12.18 12.35; H225 3.96 13.67 14.29; H226 3.13 11.36 14.69; H227 5.52 11.75 14.10", "the path's end": "Si14 3.07 8.74 12.76; Si15 6.15 8.74 12.76; C30 4.61 9.69 12.21; Si46 4.61 9.78 10.30; Si50 3.05 12.43 10.19; C82 3.07 10.65 9.62; C85 1.53 13.33 9.58; C86 4.61 13.32 9.61; Ge223 4.58 11.24 13.49; H224 2.95 12.47 11.67; H225 4.67 12.64 12.94; H226 3.28 11.13 14.29; H227 5.75 11.04 14.45"}, "notes_on_the_results": {"doubts": ["One of the potential's lowest adsorbed complexes reacted as DFT relaxed it, by this step or another, so there may be a way with no barrier, or a deeper well before the saddle."]}, "run_times": ["relaxations with the learned potential PET-MAD and D3(BJ) (222 atoms): 46 s on 8 vCPUs (AMD EPYC).", "r²SCAN+rVV10 relaxation in our DFT code, with the learned potential PET-MAD choosing the steps, 7 runs (222 to 227 atoms): 60 to 884 s each on 16 vCPUs (AMD EPYC, Intel Xeon).", "r²SCAN+rVV10 single point in our DFT code, with a search for lower electronic states, 10 runs (222 to 227 atoms): 156 to 890 s each on 16 vCPUs (AMD EPYC, Intel Xeon).", "search for the step's paths with the learned potential PET-MAD and D3(BJ) (227 atoms): 1,123 s on 16 vCPUs (AMD EPYC).", "r²SCAN+rVV10 relaxation of a molecule in our DFT code, with the learned potential PET-MAD choosing the steps (5 atoms): 18 s on 8 vCPUs (AMD EPYC).", "r²SCAN+rVV10 single point of a molecule in our DFT code, with a search for lower electronic states (5 atoms): 19 s on 8 vCPUs (AMD EPYC).", "r²SCAN+rVV10 search for saddles and their ends in our DFT code, with the learned potential PET-MAD choosing the steps (227 atoms): 7,174 s on 16 vCPUs (AMD EPYC).", "search for the lowest product with the learned potential PET-MAD and D3(BJ) (227 atoms): 489 s on 16 vCPUs (AMD EPYC).", "rev-vdW-DF2 single point in our DFT code, with a search for lower electronic states, 2 runs (222 to 227 atoms): 86 to 191 s each on 16 vCPUs (AMD EPYC).", "RPBE single point in our DFT code, with a search for lower electronic states, 2 runs (222 to 227 atoms): 64 to 183 s each on 16 vCPUs (AMD EPYC).", "HSE06-D3(BJ) single point in our DFT code, with a search for lower electronic states (227 atoms): 27 s on one H100.", "ωB97M-V single point in our DFT code, with a search for lower electronic states (227 atoms): 95 s on one H100.", "rev-vdW-DF2 single point of a molecule in our DFT code, with a search for lower electronic states (5 atoms): 11 s on 8 vCPUs (AMD EPYC).", "RPBE single point of a molecule in our DFT code, with a search for lower electronic states (5 atoms): 6 s on 8 vCPUs (AMD EPYC).", "HSE06-D3(BJ) single point of a molecule in our DFT code, with a search for lower electronic states (5 atoms): 16 s on 8 vCPUs (AMD EPYC).", "HSE06-D3(BJ) single point in our DFT code, with a search for lower electronic states (222 atoms): 29 s on one H200.", "rev-vdW-DF2 single points on 3 structures in our DFT code, with a search for lower electronic states (227 atoms): 445 s on 16 vCPUs (AMD EPYC).", "RPBE single points on 3 structures in our DFT code, with a search for lower electronic states (227 atoms): 1,290 s on 16 vCPUs (Intel Xeon).", "HSE06-D3(BJ) single points on 3 structures in our DFT code, with a search for lower electronic states (227 atoms): 4,280 s on 16 vCPUs (AMD EPYC).", "r²SCAN+rVV10 force constants by finite differences in our DFT code, 4 runs (222 to 227 atoms): 3,196 to 7,893 s each on 16 vCPUs (AMD EPYC, Intel Xeon).", "r²SCAN+rVV10 force constants by finite differences in our DFT code (5 atoms): 53 s on 8 vCPUs (AMD EPYC)."]}